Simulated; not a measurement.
{"formula": "In2CrS4", "space_group": "Imma", "property": "orbital make-up of the electronic states", "method": {"name": "r²SCAN, with Löwdin's projections of the states", "program": "our DFT code", "known_error": "In our tests on 61 crystals, our DFT code and VASP agreed within 0.05 eV on a centre and 1 point on a share nine times in ten, but another choice of orbitals often changes a share by 10 to 60% of itself, and typically moves a centre by 0.1 eV, or by 0.3 for an early metal's d and 0.7 for a metal's p."}, "notes": ["Our DFT code projects the states on free atoms' orbitals, made orthogonal by Löwdin's method, and our own script averages over energy, so counts and shares are approximate.", "A shell's centre is the mean energy of the middle 80% of its filled states, over all its element's atoms, and its marks are the means around their 10% and 90% points. Its count includes its share of the bonds, so a formally empty shell has one too.", "Energies are from the Fermi level, and states are counted down to −17 eV. A shell may have gaps between its marks, so its centre is a mean and needn't be a level. Weight in a distant band can pull a mark far out, and the centre too.", "Densities of states are of both spins, and are converged to about 5%, except beside narrow peaks and in dips. Those at the Fermi level are averaged over about 0.1 eV, so beside a steep edge they take in its tail.", "The rest of the states lies in shells that aren't named, such as most elements' outer s, or in no orbital, as between the atoms. Most metals' empty p shells aren't projected on, so their neighbours' counts and shares take in part of that weight.", "These states are calculated without spin–orbit coupling, which would split In 5p.", "The remaining notes are on the crystal's structure and ground state.", "r²SCAN can give a metal moments that are too large, or that the real one lacks, and can choose the wrong order."], "caution": "Some of these results are doubtful; see the notes after them.", "values": {"filled_shells": {"In 5s": {"electrons_per_atom": 1.0, "centre_eV": -7.61, "lower_mark_eV": -14.3, "upper_mark_eV": -3.8}, "In 5p": {"electrons_per_atom": 1.5, "centre_eV": null, "lower_mark_eV": null, "upper_mark_eV": -3.1}, "Cr 3d": {"electrons_per_atom": 4.7, "centre_eV": -2.46, "lower_mark_eV": -5.2, "upper_mark_eV": -0.8}, "S 3p": {"electrons_per_atom": 4.7, "centre_eV": -4.11, "lower_mark_eV": -6.6, "upper_mark_eV": -2.4}}, "states_at_the_fermi_level_per_eV_per_atom": 0.079, "mean_states_per_eV_per_atom_in_ranges_from_the_fermi_level": {"−1.5 to 0 eV": 0.096, "−0.3 to 0 eV": 0.35, "0 to 0.3 eV": 0.055, "0 to 1.5 eV": 0.35}, "shares_at_the_fermi_level_percent": {"Cr 3d": 51, "S 3p": 27, "In 5s": 9, "In 5p": 4, "the rest": 10}, "states_at_the_fermi_level_per_eV_per_atom_of_its_element": {"In 5s": 0.024, "In 5p": 0.011, "Cr 3d": 0.28, "S 3p": 0.037}}, "structure": {"cell": {"a": 7.289, "b": 7.524, "c": 11.145}, "sites": [["In", "4a", 0, 0, 0], ["In", "4e", 0, 0.25, 0.6387], ["Cr", "4c", 0.25, 0.25, 0.25], ["S", "8h", 0, 0.0293, 0.2369], ["S", "8i", 0.2463, 0.25, 0.0127]], "relaxed_in": "r²SCAN", "starting_structure": "a calculated one from the Materials Project"}, "ground_state": {"method": "r²SCAN", "program": "our DFT code", "energy_above_hull_meV_per_atom": 45, "magnetic_order": "antiferromagnetic", "kind_of_order_is_decided_in_this_method": false}, "notes_on_the_results": {"notes": ["Part of In 5p lies far down, among the s bands, which pull its lower mark down to −14.3 eV, and can pull its centre too, which comes out at −7.47 eV, so neither is given as a value.", "Averaged over about 0.1 eV, the curve that gives the ranges' means has 0.154 at its own Fermi level, so the figures at the Fermi level depend much on how the states are smeared and sampled.", "Within 1.5 eV of the Fermi level the density of states, per eV and atom and averaged over about 0.1 eV, is highest (0.62) at +1.25 eV. Unaveraged, it is under 0.002, as in a gap or a very light band, from about −1.45 to −0.70 eV.", "The remaining notes are on the crystal's structure and ground state.", "Learned potentials relaxed some other structures of this formula and put them higher, and DFT didn't calculate them, so one may still be lower.", "The magnetic order is undecided, since the lowest states are too close to rank with confidence.", "The ground state's bands, in r²SCAN, touch or overlap only slightly, and that functional can close a real gap."]}, "run_times": {"this_property": ["Our DFT code, r²SCAN single point with density of states (14 atoms, 7×7×7 k-mesh, 12×12×12 k-mesh for the density of states, spin-polarised): 3.0 min on 16 vCPUs (AMD EPYC)."]}}